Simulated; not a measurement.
{"formula": "AgGaTe2", "space_group": "R3m", "property": "lattice thermal conductivity", "of": {"temperature_K": 600}, "method": {"name": "the phonons' Boltzmann equation with three-phonon, four-phonon and isotope scattering but none by electrons, and wave-like tunnelling between branches, on forces from r²SCAN+rVV10", "program": "The DFT code, phono3py 4.13 and FourPhonon 1.3, with our own scripts for the force constants", "known_error": "In our tests near 300 K, some in PBEsol, crystals that were too anharmonic for this method or had imaginary modes came out at 0.3 to 4 times the measured value."}, "notes": ["The crystal is taken as perfectly ordered, and any mixing of its elements on one kind of site, as in a solid solution, would usually lower the conductivity, and greatly if their masses differ widely.", "An element's sites are numbered in the order in which the structure lists them.", "The supercells' electrons are smeared by 0.2 eV, which weakens any anomaly that comes from the Fermi surface.", "Wavevectors q are in the reciprocal axes of the conventional cell.", "The values leave out spin–orbit coupling.", "The remaining notes are on the crystal's structure and ground state.", "r²SCAN+rVV10 puts Cu's and Ag's filled d levels too high, so such a compound's gap is typically 0.6 to 1.1 eV too narrow, and can close."], "caution": "Some of these results are doubtful; see the notes after them.", "values": {"conductivity_W_per_m_K": null}, "structure": {"cell": {"a": 4.451, "c": 21.499}, "sites": [["Ag", "3a", 0, 0, 0], ["Ga", "3a", 0, 0, 0.4881], ["Te", "3a", 0, 0, 0.3703], ["Te", "3a", 0, 0, 0.8701]], "relaxed_in": "r²SCAN+rVV10", "starting_structure": "a calculated one from the Alexandria database"}, "ground_state": {"method": "r²SCAN+rVV10", "program": "dft", "energy_above_hull_meV_per_atom": 106, "magnetic_order": "none"}, "notes_on_the_results": {"notes": ["The conductivity isn't settled, since in displacements as large as thermal motion's at 600 K the cubic forces are 35.1% of the harmonic ones, and we trust force constants of the lattice at rest only up to 30%. The fitted force constants give no imaginary phonon.", "Its phonons' widths are on average 14.4% of their frequencies, where we trust this perturbation theory only up to 8%. Without four-phonon scattering, whose calculated rates are unsure once they are so high, the mean width would be 6.1%. The solution itself came to 0.69 W/(m K), as a mean over directions. That and the figures below may be far off, and count as no values. In our tests, crystals that were too anharmonic mostly came out at 0.4 to 0.9 times their measured conductivities, but CuI at 4 times. The force constants were fitted to the forces in 150 randomly displaced supercells, without the long-range forces of Born charges, which need a gap.", "By direction, the solution came to 0.76 W/(m K) in the plane of a and b, and 0.55 along c.", "In r²SCAN+rVV10 the crystal has no gap, or one of under 0.1 eV. Heat that electrons carry, which is most of a good metal's, is left out, and so is their scattering of phonons. In our test, InAs, InSb and black phosphorus, whose calculated gaps are under 0.1 eV, came within 13% of their measured conductivities. Cu, TiC and θ-TaN came within 15% of the lattice's part in published calculations that have that scattering, but W was 4 times as high. Al was about 2 to 3.5 times as high as published even without it. TiN, HfN, TaC and NbC, which were checked for their high values, were 4 to 9 times as high as published lattice parts.", "The heat capacity is 1.34 MJ/(m³ K). In displacements as large as classical thermal motion's, the cubic forces are 35% of the harmonic ones. The strongest bonds set that figure, which says little of a loosely held atom. Over all the modes, most of which carry little heat, the phonons' widths are on average 14.4% of their frequencies, and would be 6.1% without four-phonon scattering. Four-phonon collisions make 45% of the scattering of those that carry the heat.", "Half of the heat is carried by phonons below 29 cm⁻¹, and nine tenths below 77, in a spectrum that reaches 229 and whose widest gap runs from 175 to 225. Half is carried by free paths of over 4.7 nm, in modes that hold 1.7% of the heat capacity. Half is carried by phonons that are faster than 1.4 km/s, and half by those that live longer than 2.8 ps. These medians follow whichever modes still carry the heat, so more scattering can raise them.", "By frequency, in steps of 10 cm⁻¹ from zero, the shares of the heat are 16, 23, 12, 7, 9, 10, 9, 4, 3 and 3%, with 3% above 100. By branch, counted from the lowest at each wavevector, the first 6 carry 14, 30, 19, 14, 20 and 3%, and the other 6 together 1%.", "These are the 8 modes with the largest shares of the heat on this mesh of 3,249 wavevectors, each with its number of equivalent wavevectors, its frequency, speed and lifetime, and their joint share: branch 2 at q = (1/19, 0, 0), ×6, 7 cm⁻¹, 1.6 km/s, 190 ps, 9.1%; branch 3 at q = (1/19, 0, 0), ×6, 14 cm⁻¹, 3.1 km/s, 20 ps, 3.6%; branch 1 at q = (1/19, 0, 0), ×6, 6 cm⁻¹, 1.3 km/s, 75 ps, 2.5%; branch 3 at q = (1/19, 0, 1/3), ×6, 22 cm⁻¹, 3.2 km/s, 12 ps, 2.1%; branch 3 at q = (0, 0, 1/3), ×2, 18 cm⁻¹, 3.5 km/s, 21 ps, 2.0%; branch 2 at q = (0, 1/19, 1/3), ×6, 11 cm⁻¹, 1.6 km/s, 41 ps, 1.8%; branch 2 at q = (0, 0, 1/3), ×2, 7 cm⁻¹, 1.3 km/s, 120 ps, 1.7%; branch 1 at q = (0, 0, 1/3), ×2, 7 cm⁻¹, 1.3 km/s, 120 ps, 1.7%. The modes nearest Γ also stand for the longer waves that the mesh misses, so their shares, and those of the lowest frequencies, depend on the mesh. The four-phonon rates are sampled at random, so the lifetime and share of a mode that is scattered mostly that way can be far off.", "It would be 87% higher without four-phonon scattering, the same with one isotope of each element, and 2% lower by relaxation times, which treat every collision as resisting the flow. Tunnelling between modes gives 17% of it, or 0.12 W/(m K), which is left out of the shares of the heat above. Our own correction for the longest sound waves, which phono3py's mesh samples poorly, gives 10% of the conductivity. In grains of 100 nm, whose walls scatter every phonon, it is 0.56 W/(m K), or 81% as much. That includes 0.12 W/(m K) of tunnelling, which was calculated again with the walls' scattering added to the modes' widths. Of the heat in those grains, tunnelling aside, half is carried below 43 cm⁻¹ and nine tenths below 84, and the lowest three branches carry 54%. With tunnelling, the conductivity within such a grain is 0.64 W/(m K) along a, 0.64 along b and 0.41 along c. Tunnelling isn't calculated again for the mean values without four-phonon scattering and with one isotope of each element, but is held at 0.12 W/(m K).", "By the fitted force constants, the lowest optical mode at Γ is 28 cm⁻¹, moving the atoms mostly perpendicular to c, with 57% of its kinetic energy on Te (35% on Te2 and 21% on Te1), 24% on Ag and 19% on Ga; and the lowest mode of the waves that double the cell, at q = (0, 1/2, 1), is 12 cm⁻¹, moving the atoms mostly perpendicular to c, with 54% of its kinetic energy on Ag and 46% on Te (45% on Te1). Under 40 cm⁻¹ the fit can be off by tens of cm⁻¹, and can hide a weak instability. A mode can be low because its atoms are heavy, so these shares needn't show which atom is held most loosely.", "At 600 K its phonons are strongly damped. Heat then also shifts their frequencies, which is left out, and can change the value by a third or more.", "A separate calculation of its harmonic spectrum, by frozen waves, found no imaginary mode at its own wavevectors.", "The remaining notes are on the crystal's structure and ground state.", "The crystal lies 106 meV per atom above another structure of this formula, a measured one (COD 1509354) in space group I-42d.", "Spin–orbit coupling takes the ground state's density of states at the Fermi level from 0.18 to 0.14 per eV per atom."]}, "run_times": {"this_property": ["Drawing of randomly displaced supercells: 1 s on 4 vCPUs (AMD EPYC).", "r²SCAN+rVV10 single point, 154 runs: from 5 s (16 atoms, 3×3×3 k-mesh) to 46 s (28 atoms, 36 k-points) on 16 vCPUs, summing to 48 min.", "phono3py and FourPhonon, phonon Boltzmann transport with three-phonon scattering and randomly sampled four-phonon processes, after a fit of force constants to given forces (4 atoms, 3,249 three-phonon q-points): 2.4 min on 16 vCPUs (Intel Xeon).", "Together these used 13 vCPU-hours."]}}